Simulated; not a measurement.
{"formula": "V2FeSi", "space_group": "Ama2", "property": "Bader charges", "method": {"name": "r²SCAN, with Bader's analysis of the density", "program": "our DFT code", "known_error": "In our tests on over 100 crystals, our DFT code's and VASP's mean charges of an element differed by 0.01 e in the median, and by about 0.3 e at most, in perchlorates, where our DFT code's match a calculation with all the electrons."}, "notes": ["Sites are numbered by element in the order of the structure's list, and are given only where an element's atoms differ by 0.05 e or more.", "A Bader charge is not an oxidation state: in a salt it's usually smaller, and in an alloy it also counts how the atoms share the space.", "Our own script averages the atoms' charges, and gives any maximum of the density on a bond between two like atoms of a non-metal or metalloid to those atoms.", "Electrons between the atoms, as in an electride, count as an atom's unless the density has a maximum there.", "The remaining notes are on the crystal's structure and ground state.", "r²SCAN puts the magnetic metals Cr, Fe and Co too low in energy beside many of their compounds, so one that has been made can seem unstable, most of all where that element is among its competing phases.", "r²SCAN can give a metal moments that are too large, or that the real one lacks, and can choose the wrong order."], "values": {"mean_charges_e": {"V": 0.7, "Fe": -0.36, "Si": -1.05}, "charges_of_unlike_sites_e": {"V1": 0.63, "V2": 0.77}, "mean_basin_volumes_Å3": {"V": 10.2, "Fe": 12.4, "Si": 15.5}}, "structure": {"cell": {"a": 4.54, "b": 6.512, "c": 6.523}, "sites": [["V", "4a", 0, 0, 0], ["V", "4b", 0.25, 0.1187, 0.3739], ["Fe", "4b", 0.25, 0.3714, 0.1185], ["Si", "4b", 0.25, 0.2447, 0.7457]], "relaxed_in": "r²SCAN", "starting_structure": "a calculated one from the Materials Project"}, "ground_state": {"method": "r²SCAN", "program": "our DFT code", "energy_above_hull_meV_per_atom": 49, "magnetic_order": "antiferromagnetic"}, "run_times": {"this_property": ["Our DFT code, r²SCAN single point with Bader charges (16 atoms, 448 k-points, spin-polarised): 35 s on 16 vCPUs (AMD EPYC)."]}}